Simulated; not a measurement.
{"formula": "Al(SeO4)F", "space_group": "C2/c", "property": "spin–orbit splittings at the band edges", "method": {"name": "r²SCAN with spin–orbit coupling", "program": "dft", "known_error": "In our tests on 11 semiconductors with no atom heavier than tellurium, r²SCAN's split-off energies were typically 5% under the measured ones (in Carrier and Wei, arXiv:cond-mat/0403409), while its gaps are usually too narrow, and its spin splittings have had only one test against measurement (Sakano et al., arXiv:1205.3005)."}, "notes": ["The bands, and so the gap, were made self-consistent with spin–orbit coupling, with no atom moved.", "The crystal has an inversion, which with time reversal keeps every level twofold, so no band's spins are split.", "The remaining notes are on the crystal's structure and ground state.", "The gap in r²SCAN is typically 20 to 30% too narrow, by our tests."], "caution": "The crystal's structure or ground state is in some doubt; see the notes after the results.", "values": {"r²SCAN_gap_without_the_coupling_eV": 4.43, "r²SCAN_gap_with_the_coupling_eV": 4.43, "valence_top_at": "Γ", "conduction_bottom_at": "Γ", "valence_spin_splitting_meV": 0, "valence_spin_splitting_coefficient_α_eV_Å": 0, "conduction_spin_splitting_meV": 0, "conduction_spin_splitting_coefficient_α_eV_Å": 0}, "structure": {"cell": {"a": 6.591, "b": 8.148, "c": 6.902, "beta": 115}, "sites": [["Al", "4a", 0, 0, 0], ["Se", "4e", 0, 0.3239, 0.25], ["O", "8f", 0.1017, 0.211, 0.1149], ["O", "8f", 0.1964, 0.4413, 0.4181], ["F", "4e", 0, 0.9329, 0.25]], "relaxed_in": "r²SCAN", "starting_structure": "a guess, made by putting other elements into another crystal's structure, and relaxing or resizing it with learned potentials"}, "ground_state": {"method": "r²SCAN", "program": "dft", "energy_above_hull_meV_per_atom": 0, "magnetic_order": "none"}, "notes_on_the_results": {"notes": ["Without the coupling, neither edge is a threefold level that lies clear of the other bands, so no split-off energy is given.", "The remaining notes are on the crystal's structure and ground state.", "The crystal's relaxation moved far from the starting structure.", "The crystal's relaxation began in space group P-1 with 14 atoms in the primitive cell, and ended within 0.03 Å of the higher symmetry of space group C2/c."]}, "run_times": {"this_property": ["r²SCAN+SOC single point with band energies (14 atoms, 72 k-points, with a search for the band edges over many further k-points): 10 s on 16 vCPUs (AMD EPYC)."]}}